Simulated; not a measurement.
{"formula": "Sr2Pd6ZnB", "space_group": "R-3m", "property": "relaxed structure and formation energy", "method": {"name": "r²SCAN", "program": "dft", "known_error": "On alloys and other crystals with few anions or none in our tests, it missed measured formation enthalpies by 0.05 eV per atom and volumes by 1.5% on average. Its competing phases and elements may have used any of our builds. Put on one zero, their energies agreed within 0.13 meV per atom in nine of ten, but about one magnetic run in fifty ended in another state."}, "notes": ["A learned potential took the relaxation's first steps, and DFT finished it. No distortion of lower symmetry was looked for, except any that an order of spins or orbitals brings, so the crystal may be unstable against one.", "The hull is built from a list of measured and predicted phases of these elements, in the same method. Most of those were relaxed by a learned potential and then loosely by DFT, which in a few left the potential's cell as it was.", "In our tests the cohesive energies of 22 transition metals missed by 0.4 eV per atom on average, and a compound carries its elements' errors in proportion.", "The states at the Fermi level are averaged over about 0.1 eV.", "Our list of phases has no other structure of this formula, so none was compared."], "structure": {"cell": {"a": 5.835, "c": 18.835}, "sites": [["Sr", "6c", 0, 0, 0.2789], ["Pd", "18h", 0.1593, 0.8407, 0.1068], ["Zn", "3a", 0, 0, 0], ["B", "3b", 0, 0, 0.5]], "relaxed_in": "r²SCAN", "before_relaxation": {"source": "a calculated one from the Alexandria database", "space_group": "R-3m", "cell": {"a": 5.915, "c": 18.913}, "sites": [["Sr", "6c", 0, 0, 0.2779], ["Pd", "18h", 0.1592, 0.8408, 0.1072], ["Zn", "3a", 0, 0, 0], ["B", "3b", 0, 0, 0.5]]}}, "values": {"formation_energy_eV_per_atom": -0.58, "energy_above_hull_meV_per_atom": 33, "cohesive_energy_eV_per_atom": 4.17, "band_gap_eV": 0.0, "states_at_fermi_level_per_eV_per_atom": 0.28, "unenhanced_sommerfeld_coefficient_mJ_per_K2_per_mol_of_atoms": 0.67, "density_g_per_cm3": 7.98, "volume_Å3_per_atom": 18.51, "magnetic_order": "none", "dimensions_of_bonding": 3, "is_polar": false, "nearest_neighbours_Å": {"Pd–B": 2.09, "Pd–Zn": 2.58, "Sr–Pd": 3.08}, "neighbours": {"Sr": "12 Pd (6 at 3.08, 3 at 3.51 and 3 at 3.62 Å), 3 Zn at 3.52 Å and 3 Sr at 3.94 Å", "Pd": "1 B at 2.09 Å, 1 Zn at 2.58 Å, 6 Pd (2 at 2.79, 2 at 2.86 and 2 at 3.05 Å) and 4 Sr (2 at 3.08, 1 at 3.51 and 1 at 3.62 Å)", "Zn": "6 Pd at 2.58 Å and 6 Sr at 3.52 Å [icosahedron]", "B": "6 Pd at 2.09 Å [BPd₆ octahedron, angles 86 to 94°]"}, "lowest_mixture_of_other_formulas": [{"formula": "SrPd4B", "space_group": "Pnma", "share_of_atoms": 0.471, "formation_energy_eV_per_atom": -0.554, "structure_is_from": "the Materials Project"}, {"formula": "Sr3Pd7Zn2", "space_group": "R-3m", "share_of_atoms": 0.407, "formation_energy_eV_per_atom": -0.671, "structure_is_by_analogy": true}, {"formula": "SrPd3Zn2", "space_group": "P6/mmm", "share_of_atoms": 0.096, "formation_energy_eV_per_atom": -0.676, "structure_is_from": "Alexandria"}, {"formula": "SrB6", "space_group": "Pm-3m", "share_of_atoms": 0.025, "formation_energy_eV_per_atom": -0.527, "structure_is_from": "the Materials Project"}], "energy_above_that_mixture_meV_per_atom": 33}, "notes_on_the_results": {"notes": ["The formation energy is relative to fcc Sr (ferromagnetic in r²SCAN, unlike the real metal; the moments lower that metal by about 8 meV per Sr atom), fcc Pd (ferromagnetic in r²SCAN, unlike the real metal; the moments lower that metal by about 10 meV per Pd atom), hcp Zn and α-rhombohedral B.", "No lower state came from starting with parallel spins."]}, "run_times": {"relaxation_and_ground_state": ["The learned potential PET-MAD, first guess at the structure, which DFT may not use (10 atoms): 11 s on 4 vCPUs (AMD EPYC).", "r²SCAN single point, 5 runs (10 atoms): from 9 s (196 k-points, light settings) to 19 s (675 k-points) on 4 vCPUs (AMD EPYC), summing to 66 s.", "r²SCAN relaxation (10 atoms, 200 k-points, 6 steps): 10 s on 16 vCPUs (AMD EPYC).", "r²SCAN single point with band energies (10 atoms, 245 k-points, bands at 162 k-points): 13 s on 16 vCPUs (AMD EPYC).", "Together these used 11 vCPU-minutes."]}}